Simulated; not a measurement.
{"formula": "NaMgScCl6", "space_group": "P-31c", "property": "spin–orbit splittings at the band edges", "method": {"name": "r²SCAN with spin–orbit coupling", "program": "dft", "known_error": "In our tests on 11 semiconductors with no atom heavier than tellurium, r²SCAN's split-off energies were typically 5% under the measured ones (in Carrier and Wei, arXiv:cond-mat/0403409), while its gaps are usually too narrow, and its spin splittings have had only one test against measurement (Sakano et al., arXiv:1205.3005)."}, "notes": ["The bands, and so the gap, were made self-consistent with spin–orbit coupling, with no atom moved.", "The crystal has an inversion, which with time reversal keeps every level twofold, so no band's spins are split.", "Coordinates of k are in the reciprocal axes of the conventional cell.", "The remaining notes are on the crystal's structure and ground state.", "The gap of a halide in r²SCAN+rVV10 is typically 25 to 35% too narrow, by our tests."], "values": {"r²SCAN_gap_without_the_coupling_eV": 4.4, "r²SCAN_gap_with_the_coupling_eV": 4.39, "valence_top_at": "near k = (0.17, 0, 0)", "conduction_bottom_at": "near k = (0.33, 0.33, 0.33)", "valence_spin_splitting_meV": 0, "valence_spin_splitting_coefficient_α_eV_Å": 0, "conduction_spin_splitting_meV": 0, "conduction_spin_splitting_coefficient_α_eV_Å": 0}, "structure": {"cell": {"a": 6.388, "c": 12.036}, "sites": [["Na", "2b", 0, 0, 0], ["Mg", "2c", "1/3", "2/3", 0.25], ["Sc", "2d", "2/3", "1/3", 0.25], ["Cl", "12i", 0.0006, 0.3581, 0.6331]], "relaxed_in": "r²SCAN+rVV10", "starting_structure": "a calculated one from the Alexandria database"}, "ground_state": {"method": "r²SCAN+rVV10", "program": "dft", "energy_above_hull_meV_per_atom": 0, "magnetic_order": "none"}, "notes_on_the_results": {"notes": ["Without the coupling, neither edge is a threefold level that lies clear of the other bands, so no split-off energy is given."]}, "run_times": {"this_property": ["r²SCAN single point, 2 runs (18 atoms): 10 s (32 k-points) and 17 s (108 k-points) on 4 vCPUs (Intel Xeon).", "r²SCAN single point with band energies, 2 runs (18 atoms, 32 k-points): 5 s (bands at 40 k-points) and 6 s (bands at 53 k-points) on 16 vCPUs (AMD EPYC).", "r²SCAN single point with band energies (18 atoms, 32 k-points, bands at 12 k-points): 23 s on 4 vCPUs (Intel Xeon).", "r²SCAN+SOC single point with band energies (18 atoms, 32 k-points, with a search for the band edges over many further k-points): 32 s on 16 vCPUs (Intel Xeon).", "Together these used 15 vCPU-minutes."]}}